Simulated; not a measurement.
{"formula": "CaMg5Ag2", "space_group": "Immm", "property": "electric field gradients and quadrupole couplings", "method": {"name": "r²SCAN", "program": "dft", "known_error": "In our tests on 74 crystals, 83 quadrupole couplings of various elements lay typically 10% from the measured ones, and within 25% four times in five, though small ones can be far off."}, "notes": ["The gradients are for atoms at rest. Vzz is the tensor's principal value of largest size. A coupling is the size of eQVzz/h, for the isotope's tabulated quadrupole moment Q (Stone, IAEA, INDC(NDS)-0833, 2021). A site's number counts its element's sites in the structure's order."], "caution": "Some of these results are doubtful; see the notes after them.", "values": {"sites": {"Ca": {"Vzz_1e21_V_per_m2": 2.27, "asymmetry": 0.01, "isotope": "43Ca", "quadrupole_coupling_size_MHz": 2.24, "highest_NQR_line_MHz": 0.481}, "Mg1": {"Vzz_1e21_V_per_m2": -1.2, "asymmetry": 0.46, "Vzz_axis": "along c (towards a neighbouring Ag)", "isotope": "25Mg", "quadrupole_coupling_size_MHz": 5.8, "highest_NQR_line_MHz": 1.67}, "Mg2": {"Vzz_1e21_V_per_m2": -0.79, "asymmetry": 0.27, "Vzz_axis": "along b", "isotope": "25Mg", "quadrupole_coupling_size_MHz": 3.79, "highest_NQR_line_MHz": 1.12}, "Ag": {"Vzz_1e21_V_per_m2": -2.89, "asymmetry": 0.16}}}, "structure": {"cell": {"a": 4.231, "b": 8.492, "c": 10.398}, "sites": [["Ca", "2a", 0, 0, 0], ["Mg", "2d", 0.5, 0, 0.5], ["Mg", "8l", 0, 0.1873, 0.3442], ["Ag", "4j", 0.5, 0, 0.2353]], "relaxed_in": "r²SCAN", "starting_structure": "a calculated one from the Alexandria database"}, "ground_state": {"method": "r²SCAN", "program": "dft", "energy_above_hull_meV_per_atom": 38, "magnetic_order": "none"}, "notes_on_the_results": {"notes": ["At Ca and Ag, a coarser mesh of k-points may change the gradient by up to a quarter, or by 0.04 × 10²¹ V/m² where it is small."]}, "run_times": {"this_property": ["r²SCAN single point with electric field gradients, 2 runs (8 atoms): 10 s (1,080 k-points) and 16 s (2,160 k-points) on 16 vCPUs (AMD EPYC)."]}}